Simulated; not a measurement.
{"subject": "A step of wet etching: the Si–H bond of SiF₃–H, attacked in water by peracetic acid with HF, as an oxidant, with 3 further water molecules", "context": "The molecule can be a dissolved product of etching. The etchant is met in mixtures of HF, H₂O₂ and acetic acid. Clusters and etchants are crossed systematically, so this needn't be a workable etch, and one step's rate isn't a film's etch rate.", "cluster_smiles": "F[Si:1](F)(F)[H:2]", "etchant_smiles": "[OH:3][O:4]C(C)=O.F", "numbered_atoms": "1 is the centre, 2 leaves it, and 3 or an atom like it attacks, and parts from 4. Protons on N, O, S and halogens are free to move, so the names are of the starting forms.", "total_charge": 0, "method": {"search": "A learned potential (OrbMol-v2), with a correction for the solvent that we fitted to DFT, searched at random for the complexes, intermediates and saddles, with protons passing directly or by way of the other molecules. It kept only paths on which the named etchant breaks the named bond, though a water may bind the centre too, and which leave the cluster's other bonds whole. So an attack by another of the molecules, on another bond or on a capping group may be faster. Most of that search ran on a quicker network that we taught to copy the potential, which then refined the lowest. All structures are closed shells, so no path by way of radicals, or of the solid's own electrons and holes, was searched.", "structures_and_vibrations": "B3LYP-D4 in PySCF, in a C-PCM continuum of water with SMD's radii (but at least 2 Å for metals), then converged the lowest candidates, followed each saddle downhill to both its ends by relaxations in short steps, and gave the vibrations, by differences of its forces. Its basis is def2-SVP on H to F, and def2-TZVP on heavier atoms without the main groups' f functions, with diffuse functions on N, chalcogens and halogens. Every structure, vibration and energy here is from DFT or beyond. ", "energies": "Final energies are single points by PySCF, in the def2-TZVPD basis with density fitting, in SMD's continuum of water at 25 °C, with SMD18's radii for Br and I and at least 2 Å for each metal. Elements past Kr have def2's scalar-relativistic core potentials, and there is no other relativity, no spin–orbit coupling and no counterpoise correction. The second continuum is C-PCM, with 1.2 times the van der Waals radii (1.32 Å for H, and at least 2.4 Å for metals) and no surface tensions. The values in a vacuum are on the same structures. There most ions with two or more negative charges don't bind their last electrons, which only the basis holds in. CCSD(T) is a composite estimate of its basis limit in a vacuum, with ωB97M-V's solvation energy added: Hartree–Fock in quadruple zeta, MP2's correlation extrapolated from triple and quadruple zeta (both by PySCF), and Psi4's DLPNO-CCSD(T) less its local MP2 in triple zeta, with its normal cut-offs, but for a tight one on pairs and looser ones on triples. The bases are jun-cc-pV(n+d)Z for H, B to F and Al to Cl, cc-pwCVnZ for the d block, and aug-cc-pwCVnZ less its highest diffuse shell for the heavier p block, with core potentials from Cu on. The d block's outer cores and the heavier p block's d shells are correlated, and other cores are frozen. On 14 small reactions of ours, the local approximation was 0.014 eV (0.6% of their mean size) from canonical CCSD(T) on average, and at most 0.04 eV (3%), and bound every complex a little too weakly.", "charges_and_bond_orders": "Charges, Wiberg's bond orders (both in intrinsic atomic orbitals) and frontier levels are ωB97M-V's in SMD. Atoms are numbered by their lines in that point's own structure, and angles are in degrees.", "free_energies": "A free energy adds to each method's energy the zero-point and thermal terms of a rigid rotor and harmonic oscillator, with Grimme's free-rotor entropy for soft modes, at 1 mol/L. Each state is the lowest arrangement that was found for it, with no symmetry number or entropy of conformers, so values are for one bond. Changes of conformer and of hydrogen bonds, the moves of protons away from an intermediate's centre or within the reactants' and products' complexes, and a metal's uptake of water are all taken to be fast.", "barriers_and_rates": "The barrier is the largest rise in free energy along the path, from the separate reactants, their complex, or any intermediate that is reached before that rise's top. B3LYP-D4, with estimated thermal terms, judges which minima off the path are so reached. But where such a minimum seemed deep enough to raise the barrier, and its way in lay within about 30 kJ/mol of that top, ωB97M-V at 25 °C settles it for all methods. Every method's barrier is along the path that is lowest by ωB97M-V, which needn't be its own lowest. Rates are Eyring's, with no tunnelling or recrossing. The continuum is that of pure water at 25 °C at every temperature, which is a rough stand-in for a hot or concentrated bath, and its own entropy is counted in the energy. Bringing molecules together costs a gas's entropy here, so a barrier from the separate reactants probably grows too fast with temperature, by roughly 15 kJ/mol in 100 K, and these rates give no reliable activation energy."}, "known_errors": "These calculations missed their check against measurements, in every method. On 31 measured rates of molecules in water, ωB97M-V's barriers are 13 kJ/mol (17%) off on average, which is over a hundredfold in rate. It orders 49 of 53 clearly different pairs of molecules' rates rightly, but its differences are about as far off as the measured ones are large. Against 19 etch rates of Si, Ge and their compounds, each taken as one site's barrier, it's 27 kJ/mol (30%) off, and orders only 16 of 21 clear pairs rightly, so it doesn't predict selectivities. Its 22 activation energies are 30 kJ/mol (51%) too low on average. No molecule tested an oxidation, fluoride's attack on Si, or any bond of Si or Ge but Si–O, and nothing tested HfO₂, ZrO₂, a low-k film or any III–V compound but AlN. For Si–Si and Si–H bonds, ωB97M-V's barriers are 4 kJ/mol (5%) off on average against five etch rates of silicon, in baths with no oxidant. In our oxidations by peroxides, ωB97M-V is on average 14 kJ/mol (about 12% of the barrier) above CCSD(T) at 100 highest saddles whose O–O is over 1.7 Å, by up to 49, but on average level with it at 292 shorter ones. So a barrier with a long O–O is probably too high, and its choice between two mechanisms with unlike O–O lengths is unreliable. The products' complex is the lowest oxidised form that was found, which may lie further steps beyond the last saddle. In our own tests, three new searches in place of the one, with an earlier and less thorough way of following them up, moved 102 barriers by 4 kJ/mol (6%) on average, 13 of them by over 10, and by at most 26. Converging and vibrating the structures again in a triple-zeta basis on every atom moved 21 smaller cases' barriers by 1.2 kJ/mol (1.4%) on average, and by at most 4. The forces leave out the grid's response. Adding it, on a finer grid, moved 34 structures' free energies by 0.3 kJ/mol on average (0.4% of a typical barrier), and by at most 3.", "separate_reactants": {"about": "The zero of every level is the cluster alone at 1 mol/L, and the etchant together with its waters at 1 mol/L, each in the continuum. That leaves out the coming together of C₂H₄O₃ and HF from a dilute bath, whose free energy is +7 kJ/mol by ωB97M-V at 1 mol/L, from three waters round each.", "cluster": {"centre": "Si2", "centre's_charge": 1.9, "centre's_neighbours": [{"atoms": "Si2–H5", "group": "H, which leaves", "length_ang": 1.453, "bond_order": 0.87, "charge": -0.18}, {"atoms": "Si2–F1", "group": "F", "length_ang": 1.59, "bond_order": 0.66, "charge": -0.57, "hydrogen_bonds_accepted": 0, "angle_from_the_leaving_atom": 112}, {"atoms": "Si2–F3", "group": "F", "length_ang": 1.59, "bond_order": 0.66, "charge": -0.57, "hydrogen_bonds_accepted": 0, "angle_from_the_leaving_atom": 112}, {"atoms": "Si2–F4", "group": "F", "length_ang": 1.59, "bond_order": 0.66, "charge": -0.57, "hydrogen_bonds_accepted": 0, "angle_from_the_leaving_atom": 112}], "highest_filled_eV": -13.462, "lowest_empty_eV": 1.014}, "etchant_with_its_waters": {"molecules": "C₂H₄O₃ + HF + 3 H₂O", "highest_filled_eV": -11.069}}, "mechanism": "oxidation in several steps", "lowest_path_found": [{"point": "the reactants' complex", "molecules": "C₂H₄O₃ + SiHF₃ + HF + 3 H₂O", "free_energy_at_25_C_kJ_per_mol": {"ωB97M-V": 18.1, "PBE0-D3(BJ)": 20.3, "r²SCAN-D4": 14.9, "LC-ωPBE-D3(BJ)": 19.6, "ωB97M-V in C-PCM": 23.6}, "energy_without_thermal_terms_by_ωB97M-V_kJ_per_mol": -27.8, "centre": "Si2", "centre's_charge": 1.85, "centre's_neighbours": [{"atoms": "Si2–H5", "group": "H, which leaves", "length_ang": 1.445, "bond_order": 0.87, "charge": -0.18}, {"atoms": "Si2–F1", "group": "F", "length_ang": 1.601, "bond_order": 0.64, "charge": -0.58, "hydrogen_bonds_accepted": 0, "angle_from_the_leaving_atom": 109}, {"atoms": "Si2–F3", "group": "F", "length_ang": 1.594, "bond_order": 0.66, "charge": -0.57, "hydrogen_bonds_accepted": 0, "angle_from_the_leaving_atom": 113}, {"atoms": "Si2–F4", "group": "F", "length_ang": 1.592, "bond_order": 0.65, "charge": -0.57, "hydrogen_bonds_accepted": 0, "angle_from_the_leaving_atom": 117}]}, {"point": "saddle 1", "what": "Between the two ends of its descents, Si2–O6 forms, H20 moves from O12 to F11, H22 moves from O6 to O12 and H25 moves from F11 to O13.", "unstable_mode_per_cm": "135i", "that_mode_mostly_changes": ["O12–H22", "O6–H22", "Si2–O6"], "free_energy_at_25_C_kJ_per_mol": {"ωB97M-V": 30.4, "PBE0-D3(BJ)": 28.1, "r²SCAN-D4": 21.7, "LC-ωPBE-D3(BJ)": 26.8, "ωB97M-V in C-PCM": 33.1}, "energy_without_thermal_terms_by_ωB97M-V_kJ_per_mol": -11.0, "centre": "Si2", "centre's_charge": 1.81, "centre's_neighbours": [{"atoms": "Si2–H5", "group": "H, which leaves", "length_ang": 1.458, "bond_order": 0.85, "charge": -0.22}, {"atoms": "Si2–F1", "group": "F", "length_ang": 1.613, "bond_order": 0.62, "charge": -0.59, "hydrogen_bonds_accepted": 0, "angle_from_the_leaving_atom": 119}, {"atoms": "Si2–F3", "group": "F", "length_ang": 1.617, "bond_order": 0.61, "charge": -0.59, "hydrogen_bonds_accepted": 0, "angle_from_the_leaving_atom": 122}, {"atoms": "Si2–F4", "group": "F", "length_ang": 1.645, "bond_order": 0.58, "charge": -0.62, "hydrogen_bonds_accepted": 0, "angle_from_the_leaving_atom": 98}, {"atoms": "Si2–O6", "group": "OH(O)", "length_ang": 2.051, "bond_order": 0.3, "charge": -0.39, "hydrogen_bonds_accepted": 0, "angle_from_the_leaving_atom": 85}], "other_changing_bonds": [{"atoms": "O6–H22", "length_ang": 1.122, "bond_order": 0.51}, {"atoms": "F11–H20", "length_ang": 1.632, "bond_order": 0.11}, {"atoms": "F11–H25", "length_ang": 1.092, "bond_order": 0.46}, {"atoms": "O12–H22", "length_ang": 1.312, "bond_order": 0.33}, {"atoms": "O13–H25", "length_ang": 1.269, "bond_order": 0.37}]}, {"point": "intermediate 1", "what": "an adduct", "molecules": "SiC₂H₄O₃F₃⁻ + HF + H₃O⁺ + 2 H₂O", "free_energy_at_25_C_kJ_per_mol": {"ωB97M-V": 28.4, "PBE0-D3(BJ)": 25.5, "r²SCAN-D4": 18.1, "LC-ωPBE-D3(BJ)": 25.6, "ωB97M-V in C-PCM": 39.0}, "energy_without_thermal_terms_by_ωB97M-V_kJ_per_mol": -28.4, "centre": "Si2", "centre's_charge": 1.76, "centre's_neighbours": [{"atoms": "Si2–H5", "group": "H, which leaves", "length_ang": 1.469, "bond_order": 0.83, "charge": -0.24}, {"atoms": "Si2–F1", "group": "F", "length_ang": 1.74, "bond_order": 0.45, "charge": -0.6, "hydrogen_bonds_accepted": 1, "angle_from_the_leaving_atom": 90}, {"atoms": "Si2–F3", "group": "F", "length_ang": 1.633, "bond_order": 0.61, "charge": -0.6, "hydrogen_bonds_accepted": 0, "angle_from_the_leaving_atom": 120}, {"atoms": "Si2–F4", "group": "F", "length_ang": 1.674, "bond_order": 0.54, "charge": -0.64, "hydrogen_bonds_accepted": 0, "angle_from_the_leaving_atom": 93}, {"atoms": "Si2–O6", "group": "O(O)", "length_ang": 1.744, "bond_order": 0.59, "charge": -0.5, "hydrogen_bonds_accepted": 1, "angle_from_the_leaving_atom": 124}]}, {"point": "saddle 2", "what": "Between the two ends of its descents, Si2–F11 forms and H22 moves from F11 to O13.", "unstable_mode_per_cm": "227i", "that_mode_mostly_changes": ["O13–H22", "F11–H22", "Si2–F11"], "free_energy_at_25_C_kJ_per_mol": {"ωB97M-V": 46.1, "PBE0-D3(BJ)": 46.5, "r²SCAN-D4": 32.6, "LC-ωPBE-D3(BJ)": 45.7, "ωB97M-V in C-PCM": 61.6}, "energy_without_thermal_terms_by_ωB97M-V_kJ_per_mol": -11.2, "centre": "Si2", "centre's_charge": 1.75, "centre's_neighbours": [{"atoms": "Si2–H5", "group": "H, which leaves", "length_ang": 1.483, "bond_order": 0.78, "charge": -0.28}, {"atoms": "Si2–F1", "group": "F", "length_ang": 1.661, "bond_order": 0.55, "charge": -0.63, "hydrogen_bonds_accepted": 0, "angle_from_the_leaving_atom": 162}, {"atoms": "Si2–F3", "group": "F", "length_ang": 1.668, "bond_order": 0.54, "charge": -0.64, "hydrogen_bonds_accepted": 0, "angle_from_the_leaving_atom": 100}, {"atoms": "Si2–F4", "group": "F", "length_ang": 1.677, "bond_order": 0.53, "charge": -0.64, "hydrogen_bonds_accepted": 0, "angle_from_the_leaving_atom": 94}, {"atoms": "Si2–O6", "group": "O(O)", "length_ang": 1.862, "bond_order": 0.44, "charge": -0.47, "hydrogen_bonds_accepted": 1, "angle_from_the_leaving_atom": 82}, {"atoms": "Si2–F11", "group": "F", "length_ang": 2.091, "bond_order": 0.24, "charge": -0.55, "hydrogen_bonds_accepted": 1, "angle_from_the_leaving_atom": 82}], "other_changing_bonds": [{"atoms": "F11–H22", "length_ang": 1.136, "bond_order": 0.41}, {"atoms": "O13–H22", "length_ang": 1.212, "bond_order": 0.41}]}, {"point": "intermediate 2", "what": "an adduct", "molecules": "SiC₂H₄O₃F₄²⁻ + 2 H₃O⁺ + H₂O", "free_energy_at_25_C_kJ_per_mol": {"ωB97M-V": 37.7, "PBE0-D3(BJ)": 40.8, "r²SCAN-D4": 24.3, "LC-ωPBE-D3(BJ)": 38.4, "ωB97M-V in C-PCM": 56.5}, "energy_without_thermal_terms_by_ωB97M-V_kJ_per_mol": -28.2, "centre": "Si2", "centre's_charge": 1.74, "centre's_neighbours": [{"atoms": "Si2–H5", "group": "H, which leaves", "length_ang": 1.492, "bond_order": 0.76, "charge": -0.3}, {"atoms": "Si2–F1", "group": "F", "length_ang": 1.675, "bond_order": 0.54, "charge": -0.64, "hydrogen_bonds_accepted": 0, "angle_from_the_leaving_atom": 170}, {"atoms": "Si2–F3", "group": "F", "length_ang": 1.73, "bond_order": 0.47, "charge": -0.62, "hydrogen_bonds_accepted": 1, "angle_from_the_leaving_atom": 93}, {"atoms": "Si2–F4", "group": "F", "length_ang": 1.794, "bond_order": 0.41, "charge": -0.59, "hydrogen_bonds_accepted": 1, "angle_from_the_leaving_atom": 89}, {"atoms": "Si2–O6", "group": "O(O)", "length_ang": 1.926, "bond_order": 0.4, "charge": -0.47, "hydrogen_bonds_accepted": 1, "angle_from_the_leaving_atom": 82}, {"atoms": "Si2–F11", "group": "F", "length_ang": 1.684, "bond_order": 0.52, "charge": -0.65, "hydrogen_bonds_accepted": 0, "angle_from_the_leaving_atom": 96}]}, {"point": "saddle 3", "what": "Between the two ends of its descents, H5–O6 forms, Si2–H5 breaks and O6–O7 breaks.", "unstable_mode_per_cm": "545i", "that_mode_mostly_changes": ["H5–O6", "O6–O7"], "free_energy_at_25_C_kJ_per_mol": {"ωB97M-V": 72.3, "PBE0-D3(BJ)": 67.1, "r²SCAN-D4": 33.6, "LC-ωPBE-D3(BJ)": 88.6, "ωB97M-V in C-PCM": 86.8}, "energy_without_thermal_terms_by_ωB97M-V_kJ_per_mol": 9.6, "centre": "Si2", "centre's_charge": 1.8, "centre's_neighbours": [{"atoms": "Si2–H5", "group": "H, which leaves", "length_ang": 1.54, "bond_order": 0.6, "charge": -0.22}, {"atoms": "Si2–F1", "group": "F", "length_ang": 1.781, "bond_order": 0.42, "charge": -0.6, "hydrogen_bonds_accepted": 1, "angle_from_the_leaving_atom": 91}, {"atoms": "Si2–F3", "group": "F", "length_ang": 1.662, "bond_order": 0.55, "charge": -0.63, "hydrogen_bonds_accepted": 0, "angle_from_the_leaving_atom": 163}, {"atoms": "Si2–F4", "group": "F", "length_ang": 1.742, "bond_order": 0.46, "charge": -0.6, "hydrogen_bonds_accepted": 1, "angle_from_the_leaving_atom": 91}, {"atoms": "Si2–O6", "group": "O(O)", "length_ang": 1.794, "bond_order": 0.51, "charge": -0.49, "hydrogen_bonds_accepted": 1, "angle_from_the_leaving_atom": 66}, {"atoms": "Si2–F11", "group": "F", "length_ang": 1.663, "bond_order": 0.54, "charge": -0.63, "hydrogen_bonds_accepted": 0, "angle_from_the_leaving_atom": 98}], "other_changing_bonds": [{"atoms": "H5–O6", "length_ang": 1.838, "bond_order": 0.17}, {"atoms": "O6–O7", "length_ang": 1.627, "bond_order": 0.7}]}, {"point": "the products' complex", "molecules": "SiH₄O₂F₄ + C₂H₄O₂ + 2 H₂O", "free_energy_at_25_C_kJ_per_mol": {"ωB97M-V": -473.9, "PBE0-D3(BJ)": -458.3, "r²SCAN-D4": -465.4, "LC-ωPBE-D3(BJ)": -474.1, "ωB97M-V in C-PCM": -465.4}, "energy_without_thermal_terms_by_ωB97M-V_kJ_per_mol": -549.0, "centre": "Si2", "centre's_charge": 2.0, "centre's_neighbours": [{"atoms": "Si2–H5", "group": "H(O), which leaves", "length_ang": 2.502, "bond_order": 0, "charge": 0.41}, {"atoms": "Si2–F1", "group": "F", "length_ang": 1.667, "bond_order": 0.55, "charge": -0.63, "hydrogen_bonds_accepted": 0}, {"atoms": "Si2–F3", "group": "F", "length_ang": 1.666, "bond_order": 0.55, "charge": -0.63, "hydrogen_bonds_accepted": 0}, {"atoms": "Si2–F4", "group": "F", "length_ang": 1.704, "bond_order": 0.49, "charge": -0.6, "hydrogen_bonds_accepted": 1}, {"atoms": "Si2–O6", "group": "OH₂", "length_ang": 1.85, "bond_order": 0.43, "charge": -0.71, "hydrogen_bonds_accepted": 0}, {"atoms": "Si2–F11", "group": "F", "length_ang": 1.665, "bond_order": 0.53, "charge": -0.64, "hydrogen_bonds_accepted": 0}, {"atoms": "Si2–O13", "group": "OH₂", "length_ang": 1.881, "bond_order": 0.41, "charge": -0.7, "hydrogen_bonds_accepted": 0}]}], "barrier": {"at_25_C_kJ_per_mol": {"ωB97M-V": 74.8, "PBE0-D3(BJ)": 67.5, "r²SCAN-D4": 38.5, "LC-ωPBE-D3(BJ)": 89.6, "ωB97M-V in C-PCM": 86.8}, "range_over_the_methods_kJ_per_mol": 51.1, "that_range_as_percent_of_ωB97M-V's_barrier": 68, "by_ωB97M-V_it_runs": "from intermediate 3, a side well that is reached more easily than that top, to saddle 3", "its_parts_by_ωB97M-V_kJ_per_mol": {"energy_in_a_vacuum": 113.8, "the_continuum": -38.9, "zero_point_energy": -4.5, "thermal_enthalpy": -3.3, "minus_T_times_entropy": 7.7}, "the_same_rise_by_the_structures'_B3LYP-D4_kJ_per_mol": 64.9}, "rates": [{"celsius": 25, "barrier_by_ωB97M-V_kJ_per_mol": 74.8, "log10_of_the_rate_per_second_with_1_mol_per_L_of_etchant_with_its_parts_together": {"ωB97M-V": -0.3, "PBE0-D3(BJ)": 1.0, "r²SCAN-D4": 6.0, "LC-ωPBE-D3(BJ)": -2.9, "ωB97M-V in C-PCM": -2.4}}, {"celsius": 80, "barrier_by_ωB97M-V_kJ_per_mol": 83.0, "log10_of_the_rate_per_second_with_1_mol_per_L_of_etchant_with_its_parts_together": {"ωB97M-V": 0.6, "PBE0-D3(BJ)": 1.3, "r²SCAN-D4": 6.3, "LC-ωPBE-D3(BJ)": -1.8, "ωB97M-V in C-PCM": -1.6}}], "another_path": {"mechanism": "oxidation in several steps", "points": ["the reactants' complex", "saddle 1", "intermediate 1", {"point": "saddle 4", "what": "Between the two ends of its descents, H5–O6 forms, Si2–H5 breaks, O6–O7 breaks, H19 moves from F11 to O10, H20 moves from O12 to O14 and H24 moves from O14 to F11.", "unstable_mode_per_cm": "598i", "that_mode_mostly_changes": ["H5–O6", "O6–O7"], "free_energy_at_25_C_kJ_per_mol": {"ωB97M-V": 77.2, "PBE0-D3(BJ)": 55.4, "r²SCAN-D4": 18.8, "LC-ωPBE-D3(BJ)": 92.9, "ωB97M-V in C-PCM": 88.1}, "energy_without_thermal_terms_by_ωB97M-V_kJ_per_mol": 25.4, "centre": "Si2", "centre's_charge": 1.88, "centre's_neighbours": [{"atoms": "Si2–H5", "group": "H, which leaves", "length_ang": 1.569, "bond_order": 0.52, "charge": -0.16}, {"atoms": "Si2–F1", "group": "F", "length_ang": 1.624, "bond_order": 0.6, "charge": -0.59, "hydrogen_bonds_accepted": 0, "angle_from_the_leaving_atom": 93}, {"atoms": "Si2–F3", "group": "F", "length_ang": 1.637, "bond_order": 0.57, "charge": -0.58, "hydrogen_bonds_accepted": 1, "angle_from_the_leaving_atom": 95}, {"atoms": "Si2–F4", "group": "F", "length_ang": 1.632, "bond_order": 0.59, "charge": -0.6, "hydrogen_bonds_accepted": 0, "angle_from_the_leaving_atom": 162}, {"atoms": "Si2–O6", "group": "O(O)", "length_ang": 1.679, "bond_order": 0.69, "charge": -0.54, "hydrogen_bonds_accepted": 1, "angle_from_the_leaving_atom": 64}], "other_changing_bonds": [{"atoms": "H5–O6", "length_ang": 1.723, "bond_order": 0.23}, {"atoms": "O6–O7", "length_ang": 1.704, "bond_order": 0.63}, {"atoms": "O10–H19", "length_ang": 1.399, "bond_order": 0.26}, {"atoms": "F11–H19", "length_ang": 1.016, "bond_order": 0.55}, {"atoms": "O12–H20", "length_ang": 1.049, "bond_order": 0.6}, {"atoms": "O14–H20", "length_ang": 1.468, "bond_order": 0.22}]}, "the products' complex"], "barrier_at_25_C_kJ_per_mol": {"ωB97M-V": 79.8, "PBE0-D3(BJ)": 55.8, "r²SCAN-D4": 26.5, "LC-ωPBE-D3(BJ)": 93.9, "ωB97M-V in C-PCM": 88.1}}, "other_minima": [{"point": "intermediate 3", "what": "an adduct", "molecules": "SiHF₄⁻ + C₂H₄O₃ + H₃O⁺ + 2 H₂O", "free_energy_at_25_C_kJ_per_mol": {"ωB97M-V": -2.6, "PBE0-D3(BJ)": -0.4, "r²SCAN-D4": -4.9, "LC-ωPBE-D3(BJ)": -1.0, "ωB97M-V in C-PCM": 12.8}, "energy_without_thermal_terms_by_ωB97M-V_kJ_per_mol": -65.3, "centre": "Si2", "centre's_charge": 1.8, "centre's_neighbours": [{"atoms": "Si2–H5", "group": "H, which leaves", "length_ang": 1.469, "bond_order": 0.83, "charge": -0.24}, {"atoms": "Si2–F1", "group": "F", "length_ang": 1.688, "bond_order": 0.52, "charge": -0.65, "hydrogen_bonds_accepted": 0, "angle_from_the_leaving_atom": 92}, {"atoms": "Si2–F3", "group": "F", "length_ang": 1.634, "bond_order": 0.6, "charge": -0.6, "hydrogen_bonds_accepted": 0, "angle_from_the_leaving_atom": 123}, {"atoms": "Si2–F4", "group": "F", "length_ang": 1.647, "bond_order": 0.58, "charge": -0.59, "hydrogen_bonds_accepted": 1, "angle_from_the_leaving_atom": 122}, {"atoms": "Si2–F11", "group": "F", "length_ang": 1.75, "bond_order": 0.46, "charge": -0.61, "hydrogen_bonds_accepted": 1, "angle_from_the_leaving_atom": 89}]}], "ways_into_side_wells": [{"from": "the reactants' complex", "to": "intermediate 3", "point": "saddle 5", "what": "Between the two ends of its descents, Si2–F11 forms and H19 moves from F11 to O13.", "unstable_mode_per_cm": "31i", "that_mode_mostly_changes": ["Si2–F11"], "free_energy_at_25_C_kJ_per_mol": {"ωB97M-V": 27.9, "PBE0-D3(BJ)": 30.8, "r²SCAN-D4": 26.9, "LC-ωPBE-D3(BJ)": 30.0, "ωB97M-V in C-PCM": 30.2}, "energy_without_thermal_terms_by_ωB97M-V_kJ_per_mol": -18.8, "centre": "Si2", "centre's_charge": 1.84, "centre's_neighbours": [{"atoms": "Si2–H5", "group": "H, which leaves", "length_ang": 1.447, "bond_order": 0.86, "charge": -0.19}, {"atoms": "Si2–F1", "group": "F", "length_ang": 1.594, "bond_order": 0.65, "charge": -0.57, "hydrogen_bonds_accepted": 0, "angle_from_the_leaving_atom": 118}, {"atoms": "Si2–F3", "group": "F", "length_ang": 1.611, "bond_order": 0.62, "charge": -0.59, "hydrogen_bonds_accepted": 0, "angle_from_the_leaving_atom": 106}, {"atoms": "Si2–F4", "group": "F", "length_ang": 1.596, "bond_order": 0.65, "charge": -0.58, "hydrogen_bonds_accepted": 0, "angle_from_the_leaving_atom": 116}, {"atoms": "Si2–F11", "group": "FH", "length_ang": 2.493, "bond_order": 0.12, "charge": -0.58, "hydrogen_bonds_accepted": 0, "angle_from_the_leaving_atom": 73}], "other_changing_bonds": [{"atoms": "F11–H19", "length_ang": 1.073, "bond_order": 0.48}, {"atoms": "O13–H19", "length_ang": 1.296, "bond_order": 0.34}]}], "net_reaction": {"about": "That bond's reaction with the neutral reagent, between separate molecules in the continuum with no explicit water, each at 1 mol/L but for water, which is pure. The path's own products may differ from these, as by taking up water. Against eight measured equilibria, ωB97M-V's net reactions are 28 kJ/mol (109%) too favourable for the four in which HF replaces a borate's OH, and 6 (47%) off on average for the rest.", "smiles": "CC(=O)OO + F[SiH](F)F >> CC(=O)O + O[Si](F)(F)F", "free_energy_at_25_C_kJ_per_mol": {"ωB97M-V": -445.8, "PBE0-D3(BJ)": -438.4, "r²SCAN-D4": -436.2, "LC-ωPBE-D3(BJ)": -447.3, "CCSD(T)": -456.4, "ωB97M-V in C-PCM": -441.8}, "energy_without_thermal_terms_by_ωB97M-V_kJ_per_mol": -453.1}, "other_saddles_or_held_points": {"about": "These are the structures' own B3LYP-D4 energies, with no thermal terms, above the reactants' complex. None is on the paths above.", "list": [{"between": ["intermediate 3", "intermediate 1"], "is_a_saddle": true, "energy_kJ_per_mol": 5.2, "changing_bonds_ang": ["Si–O 1.85", "Si–F 2.28", "O–H 1.44", "F–H 1.10", "O–H 1.06", "O–H 1.25"]}, {"between": ["intermediate 1", "an adduct"], "is_a_saddle": true, "energy_kJ_per_mol": 12.5, "changing_bonds_ang": ["Si–O 2.72"]}, {"between": ["the products' complex", "an adduct"], "is_a_saddle": true, "energy_kJ_per_mol": 33.7, "changing_bonds_ang": ["Si–H 1.56", "H–O 1.73", "O–O 1.71"]}]}, "starts_in_the_search": 7789, "series": ["Si–H, with F or SiH₃ on the centre, in which what changes is the number of SiH₃ groups on the centre", "Si–H, with F or GeH₃ on the centre, in which what changes is the number of GeH₃ groups on the centre", "Si–H, with H or F on the centre, in which what changes is the number of F groups on the centre", "Si–H, with OH or F on the centre, in which what changes is the number of F groups on the centre", "SiF₃–H with each etchant"], "structures_ang": {"the separate cluster": ["F 0.373 0.814 1.287", "Si -0.049 0.029 -0.030", "F 1.242 -0.058 -0.954", "F -0.407 -1.457 0.408", "H -1.159 0.673 -0.711"], "the reactants' complex": ["F 2.595 1.933 -0.663", "Si 1.070 2.038 -0.187", "F 0.762 3.601 -0.193", "F 0.240 1.380 -1.375", "H 0.941 1.431 1.118", "O -1.044 -2.072 -0.390", "O -0.148 -1.967 -1.499", "C 1.067 -1.491 -1.157", "C 1.987 -1.481 -2.338", "O 1.355 -1.128 -0.033", "F -1.539 2.090 0.667", "O -2.611 -0.004 -0.714", "O -1.432 1.046 2.788", "O 0.047 -1.103 2.435", "H -1.641 -1.262 -0.527", "H 2.775 -2.230 -2.157", "H 1.464 -1.716 -3.272", "H 2.463 -0.492 -2.401", "H -1.490 1.645 1.645", "H -2.229 0.794 -0.285", "H -2.705 0.230 -1.650", "H -0.977 1.608 3.436", "H -0.860 0.222 2.676", "H -0.476 -1.909 2.566", "H 0.383 -1.163 1.512"], "saddle 1": ["F 1.198 -0.235 2.647", "Si -0.284 -0.821 2.900", "F -0.634 -2.171 2.083", "F 0.064 -1.577 4.319", "H -1.324 0.076 3.387", "O -0.685 -0.022 1.055", "O -0.657 1.400 1.112", "C 0.285 1.925 0.283", "C 0.344 3.411 0.443", "O 0.972 1.252 -0.452", "F -1.322 -1.906 -2.065", "O -2.658 -0.592 -0.247", "O 0.837 -1.392 -1.262", "O 2.648 -1.356 -3.246", "H 2.299 -0.949 -4.055", "H 1.244 3.647 1.034", "H 0.451 3.869 -0.549", "H -0.540 3.803 0.961", "H 0.829 -0.484 -0.875", "H -2.275 -1.146 -0.980", "H -3.268 -1.167 0.245", "H -1.625 -0.276 0.497", "H 1.502 -1.377 -2.005", "H 2.918 -2.248 -3.519", "H -0.317 -1.668 -1.710"], "intermediate 1": ["F -1.067 1.200 -1.926", "Si -1.929 1.146 -0.416", "F -2.330 2.718 -0.603", "F -2.629 1.075 1.103", "H -2.811 0.104 -0.958", "O -0.329 0.840 0.206", "O -0.153 0.806 1.622", "C -0.259 -0.439 2.141", "C -0.054 -0.402 3.623", "O -0.511 -1.423 1.478", "F 2.733 0.055 -2.389", "O 2.155 1.568 -0.647", "O -0.251 -2.487 -1.048", "O 0.336 -0.807 -2.791", "H 2.501 0.749 -1.623", "H 0.589 -1.246 3.910", "H 0.380 0.548 3.956", "H -1.039 -0.539 4.097", "H 1.296 -0.530 -2.691", "H 2.134 2.487 -0.964", "H 1.228 1.353 -0.372", "H 0.419 -3.182 -0.939", "H -0.322 -2.041 -0.172", "H -0.212 -0.012 -2.538", "H 0.126 -1.543 -2.057"], "saddle 2": ["F -0.214 0.180 2.824", "Si -1.509 -0.197 1.856", "F -2.322 1.238 2.105", "F -2.278 -1.034 3.089", "H -2.351 -0.779 0.783", "O -0.564 0.454 0.389", "O 0.266 1.605 0.608", "C 1.528 1.440 0.200", "C 2.331 2.686 0.409", "O 1.963 0.408 -0.289", "F -0.446 -1.974 1.564", "O -1.403 0.475 -1.980", "O 0.922 -1.989 -0.343", "O -0.660 -1.818 -2.675", "H -1.153 -0.492 -2.318", "H 2.694 3.027 -0.573", "H 1.744 3.479 0.887", "H 3.205 2.434 1.027", "H -1.378 -2.472 -2.696", "H -1.100 0.516 -0.982", "H -2.372 0.568 -2.004", "H 0.223 -2.016 0.647", "H 1.662 -2.614 -0.265", "H -0.098 -2.066 -1.908", "H 1.311 -1.058 -0.356"], "intermediate 2": ["F -0.971 0.231 -2.279", "Si -1.836 0.330 -0.848", "F -1.981 -1.393 -0.805", "F -1.588 2.106 -0.901", "H -2.382 0.483 0.532", "O -0.177 0.214 0.123", "O 0.879 -0.534 -0.502", "C 2.018 0.144 -0.617", "C 3.103 -0.697 -1.209", "O 2.164 1.312 -0.272", "F -3.314 0.507 -1.636", "O 0.384 3.040 0.256", "O -0.312 -0.939 2.334", "O -1.938 -2.684 1.547", "H 1.097 2.313 0.082", "H 3.917 -0.774 -0.471", "H 2.747 -1.698 -1.479", "H 3.496 -0.179 -2.097", "H -1.543 -3.565 1.449", "H -0.465 2.713 -0.226", "H 0.681 3.869 -0.165", "H -0.985 -1.714 2.112", "H -0.718 -0.368 3.011", "H -2.029 -2.326 0.631", "H -0.248 -0.389 1.433"], "saddle 3": ["F 1.047 2.471 -1.661", "Si 0.171 0.986 -2.105", "F -1.180 1.607 -1.365", "F -0.726 -0.443 -2.539", "H 1.505 0.261 -2.366", "O 0.884 0.240 -0.636", "O 0.170 0.386 0.819", "C 0.426 1.487 1.405", "C 0.043 1.600 2.837", "O 0.999 2.483 0.847", "F -0.070 1.609 -3.627", "O -1.012 -2.491 -1.011", "O 1.422 -2.452 -0.278", "O -2.115 -1.460 1.051", "H -1.503 -2.136 -0.176", "H -0.484 2.551 2.995", "H -0.572 0.747 3.146", "H 0.975 1.620 3.426", "H 1.129 2.421 -0.166", "H -0.976 -1.721 -1.653", "H -0.027 -2.614 -0.721", "H -2.169 -2.054 1.817", "H 2.054 -2.830 -0.910", "H 1.456 -1.477 -0.417", "H -1.447 -0.791 1.288"], "the products' complex": ["F 0.150 0.008 -2.483", "Si -0.067 -1.271 -1.437", "F 0.414 -2.409 -2.555", "F 1.518 -1.132 -0.828", "H -1.513 0.070 0.103", "O -0.547 -0.101 -0.088", "O 0.932 2.035 0.307", "C 2.161 2.079 0.238", "C 2.966 3.296 0.571", "O 2.892 1.043 -0.138", "F -1.685 -1.456 -1.786", "O -2.551 -2.584 1.078", "O -0.307 -2.651 -0.182", "O -3.100 0.109 0.569", "H -0.001 0.730 0.051", "H 3.642 3.061 1.408", "H 2.308 4.130 0.842", "H 3.593 3.568 -0.291", "H -2.464 -2.749 2.030", "H 2.336 0.254 -0.366", "H -2.855 -1.650 0.999", "H 0.419 -2.757 0.454", "H -1.186 -2.647 0.348", "H -3.743 0.300 -0.134", "H -3.313 0.723 1.290"], "saddle 4": ["F -1.270 3.374 2.415", "Si -0.768 2.128 1.503", "F -0.090 1.000 2.477", "F -2.234 1.420 1.388", "H 0.592 2.820 1.137", "O -0.384 2.177 -0.130", "O -1.444 1.514 -1.288", "C -1.417 0.219 -1.290", "C -2.275 -0.414 -2.353", "O -0.746 -0.448 -0.485", "F -0.554 -2.852 -0.480", "O 2.125 -0.428 1.470", "O 2.099 0.837 -0.727", "O 1.648 -2.875 1.119", "H 1.283 1.375 -0.656", "H -2.789 0.336 -2.966", "H -1.630 -1.043 -2.985", "H -3.010 -1.066 -1.857", "H -0.681 -1.845 -0.525", "H 1.923 -1.445 1.307", "H 1.376 -0.043 1.973", "H 2.153 0.073 0.556", "H 2.826 1.477 -0.793", "H 0.878 -2.973 0.514", "H 2.389 -3.321 0.677"], "intermediate 3": ["F 2.614 2.098 0.277", "Si 1.124 2.109 1.070", "F 1.558 0.824 1.980", "F 0.358 1.731 -0.338", "H 1.306 3.497 1.517", "O -1.067 -1.753 -1.583", "O 0.236 -1.339 -2.004", "C 1.164 -1.425 -1.025", "C 2.508 -1.005 -1.533", "O 0.918 -1.790 0.107", "F -0.434 2.097 1.867", "O -2.084 0.694 -1.183", "O -2.318 0.390 1.391", "O -1.361 -1.913 1.628", "H -1.524 -0.870 -1.483", "H 3.237 -1.788 -1.278", "H 2.503 -0.824 -2.614", "H 2.792 -0.083 -1.002", "H -1.615 1.046 1.669", "H -1.295 1.269 -1.151", "H -2.719 1.119 -1.782", "H -1.920 -0.576 1.536", "H -2.390 0.511 0.389", "H -1.013 -2.089 2.517", "H -0.577 -1.929 1.026"], "saddle 5": ["F -0.912 2.851 -0.581", "Si 0.365 3.247 0.288", "F 1.477 3.531 -0.843", "F 0.150 4.696 0.919", "H 0.927 2.242 1.164", "O 0.491 0.099 -0.752", "O 0.921 -0.870 -1.708", "C 1.336 -2.026 -1.139", "C 1.839 -2.976 -2.182", "O 1.302 -2.236 0.056", "F -1.335 2.791 2.053", "O -2.168 -0.154 -0.732", "O -1.825 0.477 1.931", "O 0.509 -0.756 2.301", "H -0.505 -0.004 -0.789", "H 1.343 -3.947 -2.036", "H 1.663 -2.606 -3.199", "H 2.920 -3.116 -2.021", "H -1.569 1.746 2.004", "H -2.519 -1.036 -0.935", "H -2.646 0.457 -1.317", "H -0.968 -0.013 2.099", "H -2.061 0.262 0.997", "H 0.768 -1.197 1.461", "H 0.498 -1.463 2.963"]}, "run_times": ["search by a learned potential (OrbMol-v2) plus a model of solvation (25 atoms): 481 s on 32 vCPUs (AMD EPYC).", "convergence of saddles, with the descents to their ends, by B3LYP-D4 in C-PCM water, in PySCF, 7 runs (25 atoms): 546 to 1,175 s each on 8 vCPUs (AMD EPYC, Intel Xeon).", "relaxation of the lowest candidates by B3LYP-D4 in C-PCM water, in PySCF, 6 runs (25 atoms): 45 to 906 s each on 8 vCPUs (AMD EPYC, Intel Xeon).", "vibrations by B3LYP-D4 in C-PCM water, in PySCF, 12 runs (20 to 25 atoms): 291 to 1,386 s each on 16 vCPUs (AMD EPYC, Intel Xeon).", "def2-TZVPD single points in PySCF, in four functionals in SMD water, and in ωB97M-V also in C-PCM and a vacuum, 18 runs (5 to 25 atoms): 35 to 1,738 s each on 4 vCPUs (AMD EPYC, Intel Xeon).", "search by a learned potential (OrbMol-v2) plus a model of solvation, 4 runs (5 to 9 atoms): 21 to 279 s each on 4 vCPUs (AMD EPYC).", "relaxation of the lowest candidates by B3LYP-D4 in C-PCM water, in PySCF, 6 runs (5 to 20 atoms): 16 to 468 s each on 4 vCPUs (AMD EPYC).", "vibrations by B3LYP-D4 in C-PCM water, in PySCF, 4 runs (5 to 9 atoms): 21 to 58 s each on 4 vCPUs (AMD EPYC).", "search by a learned potential (OrbMol-v2) plus a model of solvation, 2 runs (20 atoms): 445 to 1,059 s each on 16 vCPUs (AMD EPYC)."]}